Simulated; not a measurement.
{"formula": "Ba8In6O17", "space_group": "C2/m", "property": "pair of antisites", "of": {"defect": "Ba and In on each other's sites", "charge": 0}, "method": {"name": "r²SCAN supercell, relaxed in a fixed cell", "program": "dft", "known_error": "It wasn't checked against measurement; in our tests larger cells changed it by up to 0.52 eV, and may change it by more where the two atoms aren't neighbours or leave their sites."}, "notes": ["Only the neutral defect was calculated, though in a crystal with a gap a charged one may cost less.", "An element's sites are numbered in the order in which the structure lists them.", "The remaining notes are on the crystal's structure and ground state.", "The gap of an oxide of Zn, Cd, In or tetravalent Sn in r²SCAN is often half the real one."], "structure": {"cell": {"a": 6.122, "b": 29.406, "c": 6.107, "beta": 90.07}, "sites": [["Ba", "8j", 0.2429, 0.2055, 0.7654], ["Ba", "8j", 0.2431, 0.4316, 0.2573], ["In", "4i", 0.2368, 0, 0.2361], ["In", "8j", 0.229, 0.3598, 0.726], ["O", "2a", 0, 0, 0], ["O", "2b", 0, 0.5, 0], ["O", "2c", 0, 0, 0.5], ["O", "4g", 0, 0.3629, 0], ["O", "4h", 0, 0.1339, 0.5], ["O", "4h", 0, 0.3415, 0.5], ["O", "8j", 0.1841, 0.2074, 0.1946], ["O", "8j", 0.189, 0.432, 0.6927]], "relaxed_in": "r²SCAN", "starting_structure": "a calculated one from the Materials Project"}, "values": {"energy_to_exchange_two_nearby_atoms_eV": null}, "ground_state": {"method": "r²SCAN", "program": "dft", "energy_above_hull_meV_per_atom": 80, "magnetic_order": "none"}, "notes_on_the_results": {"notes": ["Its energy isn't settled. Of the 77 atoms over 5.0 Å away, it moves 15 by more than the 0.5 Å that is allowed. The largest such move is O's 2.98 Å, so the supercell may be too small for it, or the crystal unstable. The crystal itself has a lower form, into which the defect lets it relax. With both atoms back on their own sites, the supercell of 124 atoms relaxes to 26 meV per atom under the crystal, or 3.22 eV in all. There O has moved furthest, by 3.01 Å, and to within 0.1 Å the space group is P1. In a supercell of 124 atoms that repeats every 12.2 Å, the calculation gave −0.45 eV for the exchange of Ba1–In2 (3.69 Å). The swap is set against the supercell relaxed without it, which lies 3.22 eV under the undistorted crystal. A lone swap's energy in this crystal may be very different, so nothing here counts as a value. A learned potential (PET-OMat) finds the crystal itself ready to distort, as DFT does, so DFT started from the undistorted crystal. Other minima weren't looked for, and one may be lower.", "The remaining notes are on the crystal's structure and ground state.", "The crystal's relaxation began in space group P-1 with 31 atoms in the primitive cell, and ended within 0.03 Å of the higher symmetry of space group C2/m."]}, "run_times": {"this_property": ["The learned potential PET-OMat, relaxations of a supercell with an antisite pair (124 atoms, 28 defect positions): 4.5 min on 16 vCPUs (AMD EPYC).", "r²SCAN relaxation in a fixed cell, 29 runs (124 atoms, 8 k-points): from 2.7 min (11 steps) to 11 min (33 steps) on 16 vCPUs (AMD EPYC), summing to 3.3 h.", "r²SCAN single point, 60 runs: from 14 s (31 atoms, 32 k-points) to 3.6 min (124 atoms, 3×3×3 k-mesh) on 16 vCPUs, summing to 2.2 h.", "Together these used 89 vCPU-hours.", "Its runs, timed or not, include those on the perfect crystal."]}}